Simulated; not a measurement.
{"formula": "Rb2Pt3US6", "space_group": "Fmmm", "property": "refractive index and optical absorption", "method": {"name": "r²SCAN by independent particles, moved to HSE06's gap, without excitons, local fields, phonons or spin–orbit coupling", "program": "dft", "known_error": "In our test on PbTe, whose gap spin–orbit coupling nearly closes, this method falsely made it a solar cell of 28% efficiency."}, "notes": ["Spin–orbit coupling, which is left out, splits a partly filled f shell, and may change the gap and this spectrum markedly.", "The onsets share the error of HSE06's gap. We have no test on such magnets, and in our tests on four magnetic dioxides of actinides HSE06 missed the measured gap by 0.3 eV on average.", "Coordinates of k are in the reciprocal axes of the conventional cell.", "The remaining notes are on the crystal's structure and ground state.", "A partly filled 5f shell has several states in r²SCAN, and a calculation can end in one that is up to 0.1 eV per atom above the lowest, with another gap and another ranking of the magnetic orders.", "The ground state's moments on uranium are the spins alone, without the orbital moments that spin–orbit coupling brings. The real moments on uranium, and their order, may be quite different, or they may vanish.", "r²SCAN puts the filled 5f levels of uranium too high and the empty ones too low, so the real gap may be much wider than r²SCAN's.", "The ground state's two gaps alone don't show whether spin–orbit coupling has inverted the bands.", "With spin–orbit coupling a gap in r²SCAN is usually too narrow, unless the bands are inverted, so it needn't be nearer the real one than the gap without.", "r²SCAN can choose the wrong magnetic order, or give one to a crystal that really has none."], "caution": "Some of these results are doubtful; see the notes after them.", "structure": {"cell": {"a": 9.819, "b": 14.603, "c": 17.011}, "sites": [["Rb", "8f", 0.25, 0.25, 0.25], ["Rb", "8h", 0, 0.1868, 0], ["Pt", "8g", 0.3265, 0, 0], ["Pt", "16n", 0.1633, 0, 0.1609], ["U", "8i", 0, 0, 0.3333], ["S", "16m", 0, 0.1092, 0.2001], ["S", "32p", 0.1943, 0.1098, 0.3997]], "relaxed_in": "r²SCAN", "starting_structure": "a measured one from the Crystallography Open Database"}, "values": {"refractive_index_at_long_wavelengths": 2.42, "electronic_permittivity": 5.85, "refractive_index_at_589_nm": 2.63, "refractive_index_at_589_nm_by_polarisation": {"along a": 2.74, "along b": 2.35, "along c": 2.77}, "birefringence_at_long_wavelengths": 0.244, "birefringence_at_589_nm": 0.422, "abbe_number": null, "onset_of_direct_absorption_at_1_per_μm_eV": 2.2, "onset_above_band_gap_eV": 0.06, "onset_of_direct_absorption_at_10_per_μm_eV": 3.36, "direct_absorption_at_589_nm_per_μm": 0, "efficiency_of_an_ideal_solar_cell_0.5_μm_thick_by_direct_absorption_percent": 14.7}, "ground_state": {"method": "r²SCAN", "program": "dft", "energy_above_hull_meV_per_atom": 0, "magnetic_order": "ferromagnetic", "kind_of_order_is_decided_in_this_method": false}, "notes_on_the_results": {"notes": ["Spin–orbit coupling takes much of r²SCAN's gap, so this spectrum, which lacks it, may be far from the real one.", "Every transition is moved up by 1.70 eV, which makes the least direct gap 2.20 eV, as in HSE06. The band gap in HSE06 is 2.14 eV, and without a phonon or the flip of a spin nothing is absorbed between the two.", "The transition across r²SCAN's least direct gap, at a point near k = (0.34, 0, 1), is forbidden or nearly so: its Kane energy 2|p|²/m is under 0.01 eV. The first transition at that point whose mean Kane energy is 1 eV or more lies 1.69 eV higher.", "Some polarisation reaches 1 per μm at 2.20 eV, and each has done so by 2.90 eV. But they don't all reach it at once until 3.17 eV. By axis, it is first reached at 2.22 eV along a, 2.90 eV along b and 2.20 eV along c.", "Up to 9 eV, the mean ε₂, smoothed, has peaks of 0.69 at 2.4 eV, 7.5 at 4.4 eV and 6.3 at 5.9 eV.", "The mean index rises by 0.0992 from 656 to 486 nm, for an Abbe number of 16.4, which doesn't count, since the crystal absorbs at or near those wavelengths.", "Sunlight (AM1.5G) offers 11.7 mA/cm² above the band gap of 2.14 eV, of which a film 500 nm thick on a mirror, with no reflection at its front, absorbs 8.7 by direct transitions. With only the radiative loss of a perfect absorber with that gap, a film's efficiency would be 14.7%. That is as uncertain as the absorption near the edge.", "The shift exceeds the gap that it corrects, so the strength of the absorption near the edge is uncertain. Where that absorption is strong, the index is uncertain too, even at long wavelengths. In a magnet one shift for all transitions is crude, and those within an ion's own shell, which colour many such crystals, are missing. With uranium, spin–orbit coupling could lower the edge by anything from almost nothing to about 1.2 eV, depending on which states form it. If p, d or f levels of Pt and uranium form a band edge, spin–orbit coupling mixes them, which can brighten a weak or forbidden transition, though not one that parity forbids, and can shrink the spread between polarisations. r²SCAN misplaces the f levels of uranium, so the transitions from or to them are unreliable.", "The remaining notes are on the crystal's structure and ground state.", "The magnetic order is undecided, since the lowest states are too close to rank with confidence.", "The gap depends on the order: in r²SCAN and on the same k-points, another state, with opposed spins and no net moment, has a gap that is 0.06 eV wider."]}, "run_times": {"this_property": ["HSE06 single point with band energies, 2 runs (24 atoms, 3×3×3 k-mesh, bands at 5 k-points, spin-polarised): 7.7 to 7.8 min each on 32 vCPUs (AMD EPYC).", "PBEsol+U single point, 2 runs (24 atoms, 4 k-points, spin-polarised): 20 to 47 s each on 4 vCPUs (AMD EPYC).", "PBEsol+U search for the lowest filling of the orbitals (24 atoms, 4 k-points, spin-polarised, light settings): 2.5 min on 4 vCPUs (AMD EPYC).", "r²SCAN single point with independent-particle optics, 2 runs (24 atoms, 96 k-points, spin-polarised): 1.9 min (1 k-point for the optics, 90 empty bands) and 31 min (165 empty bands) on 16 vCPUs (AMD EPYC).", "Together these used 17 vCPU-hours."]}}